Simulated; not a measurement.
{"formula": "SrV3O8", "space_group": "C2/m", "property": "surface energy and band edges", "of": {"face": "(1 1 -2)", "terminations": ["O, with O at 0.60 Å and O at 1.10 Å beneath it as cut", "O, with O at 0.60 Å and O at 1.10 Å beneath it as cut"]}, "method": {"name": "r²SCAN+U (U = 1 eV on V) on a slab", "program": "dft"}, "notes": ["The cut isn't flat, but goes round some atoms.", "The cut breaks 6.8 Sr–O (2.56 to 2.61 Å) and 3.4 V–O (1.97 Å) bonds per nm², besides 3.4 Sr–O (3.29 Å) contacts, for the two new faces together.", "The slab's two sides end in the same planes, but their atoms may lie differently, so its energy and stress are their means, and any pair of numbers has one for each.", "In the slab, the orbitals that have a U started from the crystal's own filling. The free atoms were slightly shaken. The outer ions' other fillings weren't searched, and one may lie lower.", "The slab is bare and stoichiometric. A learned potential (PET-OMat) chose its cut and starting positions, from which r²SCAN+U relaxed it.", "The remaining notes are on the crystal's structure and ground state.", "r²SCAN+U can choose the wrong magnetic order, or give one to a crystal that really has none.", "A U can give moments to a compound with one d electron that really has none, as it does the metal SrVO₃, and VO₂, whose ions really pair."], "caution": "Some of these results are doubtful; see the notes after them.", "structure": {"cell": {"a": 8.429, "b": 5.587, "c": 7.197, "beta": 93.03}, "sites": [["Sr", "2a", 0, 0, 0], ["V", "2c", 0, 0, 0.5], ["V", "4i", 0.3689, 0, 0.7169], ["O", "4i", 0.2158, 0, 0.5473], ["O", "4i", 0.3, 0, 0.927], ["O", "8j", -0.0198, 0.2412, 0.697]], "relaxed_in": "r²SCAN+U (U = 1 eV on V)", "starting_structure": "a calculated one from the Open Quantum Materials Database", "slab": {"atoms": 48, "thickness_A": 11.5, "surface_cell": {"a": 5.06, "b": 11.69, "gamma": 97.0}}}, "values": {"mean_surface_energy_J_per_m2": null, "ionisation_energy_eV": null, "electron_affinity_eV": null}, "ground_state": {"method": "r²SCAN+U", "program": "dft", "energy_above_hull_meV_per_atom": 10, "magnetic_order": "ferromagnetic", "kind_of_order_is_decided_in_this_method": false}, "notes_on_the_results": {"notes": ["The slab, or the cell that it's set against, may not have kept the crystal's state of spins and orbitals. More than 3.5 Å below the face, neighbouring atoms move 0.6 Å against each other as the slab relaxes, so it may no longer be a piece of this crystal. So its figures are unreliable, and none is given as a value.", "The remaining notes are on the crystal's structure and ground state.", "The magnetic order is undecided, since the lowest states are too close to rank with confidence.", "The gap depends on the order: in r²SCAN+U and on the same k-points, another state, with opposed spins and no net moment, has a gap that is 0.17 eV wider."], "on_the_method": {"known_error": "None applies, since it gives no value."}}, "run_times": {"this_property": ["The learned potential PET-OMat, first guess at the structure, which DFT may not use (12 atoms): 11 s on 4 vCPUs (Intel Xeon).", "The learned potential PET-OMat, screening and relaxations of candidate slabs, 3 runs (at most 96 atoms): from 3.6 min (1 face) to 11 min (12 faces) on 16 vCPUs (AMD EPYC), summing to 20 min.", "r²SCAN+U relaxation in a fixed cell, 4 runs (spin-polarised): from 46 s (12 atoms, 234 k-points, 7 steps) to 2.4 min (48 atoms, 10 k-points, cell with vacuum, 11 steps) on 16 vCPUs (AMD EPYC), summing to 6.3 min.", "r²SCAN+U single point, 2 runs (12 atoms, spin-polarised): 10 s (216 k-points) and 15 s (234 k-points) on 16 vCPUs (AMD EPYC).", "r²SCAN+U single point, 2 runs (48 atoms, 18 k-points, spin-polarised, cell with vacuum): 3.0 to 4.7 min each on 4 vCPUs (AMD EPYC).", "r²SCAN+U relaxation in a fixed cell, 4 runs (spin-polarised): from 89 s (24 atoms, 90 k-points, 8 steps) to 5.6 min (72 atoms, 15 k-points, cell with vacuum, 8 steps) on 16 vCPUs (AMD EPYC), summing to 13 min.", "r²SCAN+U single point, 6 runs (spin-polarised): from 23 s (24 atoms, 90 k-points) to 2.4 min (72 atoms, 18 k-points, cell with vacuum) on 16 vCPUs (AMD EPYC), summing to 7.2 min.", "r²SCAN+U single point with band energies, 3 runs (spin-polarised): from 9 s (12 atoms, 147 k-points, bands at 1 k-point) to 4.4 min (72 atoms, 18 k-points, bands at 22 k-points, cell with vacuum) on 16 vCPUs (AMD EPYC), summing to 8.3 min.", "r²SCAN+U single point with band energies (12 atoms, 48 k-points, bands at 1 k-point, spin-polarised): 11 s on 4 vCPUs (AMD EPYC).", "HSE06 single point with band energies (12 atoms, 48 k-points, bands at 5 k-points, spin-polarised): 27 s on 16 vCPUs (AMD EPYC).", "HSE06 single point, 2 runs (48 atoms, spin-polarised, cell with vacuum): 90 min (6 k-points) and 2.9 h (8 k-points) on 16 vCPUs (AMD EPYC).", "Together these used 86 vCPU-hours.", "These runs were for 3 cuts of its faces together."]}}